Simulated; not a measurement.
{"material": "Ni(001) on Li-ended LiAlO₂(101) (γ-LiAlO₂ structure)", "family": "metal films on oxides and halides", "design": {"metal": "Ni(001)", "substrate": "LiAlO2(101):Li"}, "interface": "Ni(001) on Li-ended LiAlO₂(101) (γ-LiAlO₂ structure)", "metal_structure": "fcc", "model": "A clean film on a clean face, at 0 K. It is strained to a common cell with at least six of its atoms to a layer, and never to a smaller one or a multiple of that, even where the two lattices match, so it usually meets the face at many different sites. The work of adhesion is the work to part them, or twice the metal's surface energy if that is less. The contact angle follows from it by the Young–Dupré equation.", "method": "r²SCAN+rVV10 with PAW at 450 eV, in the DFT code. The learned potential PET-MAD searched for the face's reconstruction and the film's placing, and DFT relaxed the lowest that it found, with the ceramic's lower half held and the film's outer layers rigid. There is no dipole correction. Each material's crystal and surface energy, and an insulator's band edges, were calculated once beforehand, and aren't among this design's timed runs.", "check_against_measurements": {"summary": "The work of adhesion was compared with published wetting, mostly read at second hand (Harding 1970, Ogino 1973, Li 1992, Gladkikh 2015, and others). Nearly all is of liquid drops, whose works were divided by 0.78, the median ratio of the liquids' measured tensions to the calculated surface energies. On 46 pairs, changes were 0.73 J/m² off, against 0.84 for predicting none, but changes of substrate alone were no better than predicting none, and Fe, Co and Ni on silica came out about 1 J/m² too low. So the least change is supported only for a change of metal. A single contact angle, fitted to all pairs, does better, at 0.60. Pairs that reacted in the laboratory were left out, though some are allowed here, such as Ti on MgO. The angle was not scored, and the height and the barrier are unchecked. Three pairs that were found later, on Y₂O₃ and BaTiO₃, were missed by 0.4 to 0.6 J/m², and leave those figures nearly as they are. Only 16 of the listed crystals were compared, so the rest are unchecked, as are films of Sb, Bi and compounds.", "properties": {"work of adhesion": {"bar": "missed, with an error in a change of 0.73 J/m² where at most 0.45 was allowed, and 73% of signs right where 80% were needed", "least_change_taken_as_resolved": "0.8 J/m²"}}, "failed": {"a work of adhesion's change between two substrates": "an error in a change of 0.68 J/m², against a bar of 0.45 and 0.60 for predicting no change"}}, "warnings": ["This face's ending names its highest atoms, or an ionic crystal's highest cation, which needn't make up its whole outer plane.", "The pair was screened for reactions by a potential with no spin, which can miss this metal's."], "work_of_adhesion_J_per_m2": 0.96, "work_to_part_J_per_m2": 0.96, "work_to_part_before_sides_relax_J_per_m2": 1.51, "work_to_part_by_PET_MAD_J_per_m2": 0.69, "given_back_as_sides_relax_J_per_m2": {"film": 0.14, "ceramic": 0.41}, "contact_angle_degrees": 132, "metal_surface_energy_J_per_m2": 2.91, "ceramic_surface_energy_mean_of_both_faces_J_per_m2": 1.73, "first_layer_above_highest_ceramic_atom_angstrom": 1.59, "first_layer_to_nearest_ceramic_atom": {"Ni–O": {"least_angstrom": 1.96, "mean_angstrom": 2.85, "film_atoms": 14, "film_atoms_near_the_least": 5, "near_means_within_angstrom": 0.35}, "Ni–Al": {"least_angstrom": 3.05, "mean_angstrom": 3.89, "film_atoms": 14, "film_atoms_near_the_least": 1, "near_means_within_angstrom": 0.35}, "Ni–Li": {"least_angstrom": 2.33, "mean_angstrom": 2.67, "film_atoms": 14, "film_atoms_near_the_least": 9, "near_means_within_angstrom": 0.35}}, "in_the_top_angstrom_of_a_cell_of_the_bare_face": "2 Li and 2 O", "area_angstrom2": 83.1, "film_principal_strains": [0.0491, -0.0581], "angle_as_laid_between_film_shortest_in_plane_bond_and_face_shortest_repeat_degrees": 0.0, "k_mesh": [5, 2, 1], "electron_barrier_with_HSE06_edges_eV": 2.53, "ceramic_HSE06_gap_on_its_mesh_eV": 6.59, "barrier_range_over_the_middle_atoms_eV": 0.46, "barrier_definition": "The bulk's HSE06 conduction edge, lined up on the electrostatic potential at the slab's middle atoms, less the slab's r²SCAN+rVV10 Fermi level. The range is the span of those atoms' line-ups. That span is between single sites of a thin, relaxed slab, and isn't the mean's error. In 173 test designs the innermost atoms alone moved the mean by at most about 0.25 eV.", "bulk_HSE06_and_r2SCAN_edges_seconds_on_16_CPUs": 29, "crystals": ["LiAlO₂ is indexed in P41212, with a = 5.143 Å, c = 6.233 Å, as DFT relaxed it. It started from the Crystallography Open Database's entry 4002659, which PET-MAD relaxed first."], "structure_relaxed_by_PET_MAD": {"cell_angstrom": [[0.0, 5.143, 0.0], [-16.161, 0.0, 0.0], [0.0, 0.0, 29.307]], "elements": ["O", "O", "Al", "Al", "O", "O", "O", "O", "Al", "Al", "Al", "Al", "O", "O", "O", "O", "Al", "Al", "O", "O", "Li", "Li", "O", "O", "Li", "Li", "Li", "Li", "O", "O", "Li", "Li", "O", "O", "Al", "Al", "O", "O", "O", "O", "Al", "Al", "Al", "Al", "O", "O", "O", "O", "Al", "Al", "O", "O", "Li", "Li", "O", "O", "Li", "Li", "Li", "Li", "O", "O", "Li", "Li", "O", "O", "Al", "Al", "O", "O", "O", "O", "Al", "Al", "Al", "Al", "O", "O", "O", "O", "Al", "Al", "O", "O", "Li", "Li", "O", "O", "Li", "Li", "Li", "Li", "O", "O", "Li", "Li", "Ni", "Ni", "Ni", "Ni", "Ni", "Ni", "Ni", "Ni", "Ni", "Ni", "Ni", "Ni", "Ni", "Ni", "Ni", "Ni", "Ni", "Ni", "Ni", "Ni", "Ni", "Ni", "Ni", "Ni", "Ni", "Ni", "Ni", "Ni", "Ni", "Ni", "Ni", "Ni", "Ni", "Ni", "Ni", "Ni", "Ni", "Ni", "Ni", "Ni", "Ni", "Ni", "Ni", "Ni", "Ni", "Ni", "Ni", "Ni", "Ni", "Ni", "Ni", "Ni", "Ni", "Ni", "Ni", "Ni"], "positions_angstrom": [[-4.962, 1.299, 5.5], [-13.043, 1.299, 5.5], [-6.441, 0.74, 6.029], [-14.522, 0.74, 6.029], [-7.016, 4.312, 5.919], [-15.097, 4.312, 5.919], [-2.26, 0.896, 6.5], [-10.341, 0.896, 6.5], [-2.227, 4.379, 6.811], [-10.308, 4.379, 6.811], [-3.824, 1.706, 6.714], [-11.905, 1.706, 6.714], [-3.62, 3.436, 6.876], [-11.701, 3.436, 6.876], [-7.287, 1.692, 7.191], [-15.368, 1.692, 7.191], [-7.358, 3.442, 7.348], [-15.438, 3.442, 7.348], [-0.974, 3.696, 7.739], [-9.054, 3.696, 7.739], [-1.046, 1.598, 7.747], [-9.127, 1.598, 7.747], [-4.386, 1.087, 8.312], [-12.467, 1.087, 8.312], [-4.598, 4.178, 8.351], [-12.678, 4.178, 8.351], [-6.155, 1.641, 8.861], [-14.236, 1.641, 8.861], [-6.369, 3.68, 8.8], [-14.45, 3.68, 8.8], [-1.721, 3.531, 9.482], [-9.802, 3.531, 9.482], [-1.756, 1.491, 9.534], [-9.837, 1.491, 9.534], [-3.392, 0.911, 9.764], [-11.473, 0.911, 9.764], [-3.394, 4.293, 9.971], [-11.474, 4.293, 9.971], [-7.113, 0.866, 10.343], [-15.194, 0.866, 10.343], [-6.919, 4.253, 10.374], [-14.999, 4.253, 10.374], [-0.527, 1.671, 10.778], [-8.608, 1.671, 10.778], [-0.321, 3.424, 10.824], [-8.402, 3.424, 10.824], [-4.084, 1.718, 11.161], [-12.164, 1.718, 11.161], [-4.077, 3.472, 11.372], [-12.158, 3.472, 11.372], [-5.702, 4.067, 11.644], [-13.785, 4.075, 11.649], [-5.728, 0.958, 11.822], [-13.819, 0.974, 11.774], [-1.083, 1.065, 12.338], [-9.168, 1.09, 12.344], [-1.245, 4.192, 12.349], [-9.339, 4.151, 12.355], [-2.876, 1.624, 12.791], [-10.976, 1.585, 12.824], [-3.037, 3.663, 12.788], [-11.172, 3.636, 12.825], [-6.482, 3.533, 13.321], [-14.594, 3.55, 13.3], [-6.497, 1.495, 13.518], [-14.616, 1.568, 13.419], [-0.067, 0.946, 13.767], [-8.126, 0.874, 13.748], [0.036, 4.353, 14.096], [-8.145, 4.256, 13.927], [-3.787, 0.894, 14.315], [-11.937, 0.823, 14.375], [-3.563, 4.276, 14.35], [-11.656, 4.214, 14.414], [-5.262, 1.716, 14.774], [-13.449, 1.643, 14.721], [-5.064, 3.474, 14.793], [-13.127, 3.386, 14.958], [-0.764, 1.782, 15.155], [-8.795, 1.661, 15.19], [-0.73, 3.522, 15.487], [-8.778, 3.434, 15.377], [-2.341, 4.17, 15.589], [-10.391, 4.055, 15.6], [-2.43, 1.0, 15.797], [-10.449, 0.851, 15.898], [-5.825, 1.154, 16.339], [-14.12, 1.186, 16.264], [-5.708, 4.506, 16.249], [-14.207, 4.493, 16.141], [-6.502, 2.614, 17.019], [-12.964, 2.581, 16.845], [-7.622, 3.946, 16.606], [-15.918, 4.009, 16.902], [-7.757, 0.658, 16.507], [-15.951, 0.911, 16.544], [-17.081, 3.841, 18.484], [-14.683, 3.821, 18.524], [-12.318, 3.927, 18.737], [-9.998, 3.884, 18.622], [-7.622, 4.014, 18.53], [-5.103, 3.811, 18.708], [-19.186, 5.024, 18.286], [-17.14, 6.439, 18.7], [-14.565, 6.414, 18.511], [-12.217, 6.413, 18.741], [-9.915, 6.448, 18.71], [-7.599, 6.496, 18.84], [-5.153, 6.289, 18.334], [-19.222, 7.648, 18.307], [-18.063, 5.136, 20.376], [-15.77, 5.158, 20.269], [-13.473, 5.16, 20.353], [-11.106, 5.155, 20.381], [-8.791, 5.138, 20.354], [-6.45, 5.148, 20.317], [-4.17, 5.209, 20.334], [-18.066, 2.665, 20.357], [-15.77, 2.551, 20.279], [-13.473, 2.596, 20.303], [-11.125, 2.602, 20.352], [-8.8, 2.657, 20.342], [-6.46, 2.651, 20.318], [-4.183, 2.491, 20.355], [-16.893, 3.879, 22.074], [-14.585, 3.879, 22.074], [-12.276, 3.879, 22.074], [-9.967, 3.879, 22.074], [-7.658, 3.879, 22.074], [-5.35, 3.879, 22.074], [-19.202, 3.879, 22.074], [-16.893, 6.45, 22.074], [-14.585, 6.45, 22.074], [-12.276, 6.45, 22.074], [-9.967, 6.45, 22.074], [-7.658, 6.45, 22.074], [-5.35, 6.45, 22.074], [-19.202, 6.45, 22.074], [-18.048, 5.165, 23.807], [-15.739, 5.165, 23.807], [-13.43, 5.165, 23.807], [-11.122, 5.165, 23.807], [-8.813, 5.165, 23.807], [-6.504, 5.165, 23.807], [-4.195, 5.165, 23.807], [-18.048, 2.593, 23.807], [-15.739, 2.593, 23.807], [-13.43, 2.593, 23.807], [-11.122, 2.593, 23.807], [-8.813, 2.593, 23.807], [-6.504, 2.593, 23.807], [-4.195, 2.593, 23.807]]}, "structure_relaxed_by_DFT": {"cell_angstrom": [[0.0, 5.143, 0.0], [-16.161, 0.0, 0.0], [0.0, 0.0, 29.307]], "elements": ["O", "O", "Al", "Al", "O", "O", "O", "O", "Al", "Al", "Al", "Al", "O", "O", "O", "O", "Al", "Al", "O", "O", "Li", "Li", "O", "O", "Li", "Li", "Li", "Li", "O", "O", "Li", "Li", "O", "O", "Al", "Al", "O", "O", "O", "O", "Al", "Al", "Al", "Al", "O", "O", "O", "O", "Al", "Al", "O", "O", "Li", "Li", "O", "O", "Li", "Li", "Li", "Li", "O", "O", "Li", "Li", "O", "O", "Al", "Al", "O", "O", "O", "O", "Al", "Al", "Al", "Al", "O", "O", "O", "O", "Al", "Al", "O", "O", "Li", "Li", "O", "O", "Li", "Li", "Li", "Li", "O", "O", "Li", "Li", "Ni", "Ni", "Ni", "Ni", "Ni", "Ni", "Ni", "Ni", "Ni", "Ni", "Ni", "Ni", "Ni", "Ni", "Ni", "Ni", "Ni", "Ni", "Ni", "Ni", "Ni", "Ni", "Ni", "Ni", "Ni", "Ni", "Ni", "Ni", "Ni", "Ni", "Ni", "Ni", "Ni", "Ni", "Ni", "Ni", "Ni", "Ni", "Ni", "Ni", "Ni", "Ni", "Ni", "Ni", "Ni", "Ni", "Ni", "Ni", "Ni", "Ni", "Ni", "Ni", "Ni", "Ni", "Ni", "Ni"], "positions_angstrom": [[-4.962, 1.299, 5.5], [-13.043, 1.299, 5.5], [-6.441, 0.74, 6.029], [-14.522, 0.74, 6.029], [-7.016, 4.312, 5.919], [-15.097, 4.312, 5.919], [-2.26, 0.896, 6.5], [-10.341, 0.896, 6.5], [-2.227, 4.379, 6.811], [-10.308, 4.379, 6.811], [-3.824, 1.706, 6.714], [-11.905, 1.706, 6.714], [-3.62, 3.436, 6.876], [-11.701, 3.436, 6.876], [-7.287, 1.692, 7.191], [-15.368, 1.692, 7.191], [-7.358, 3.442, 7.348], [-15.438, 3.442, 7.348], [-0.974, 3.696, 7.739], [-9.054, 3.696, 7.739], [-1.046, 1.598, 7.747], [-9.127, 1.598, 7.747], [-4.386, 1.087, 8.312], [-12.467, 1.087, 8.312], [-4.598, 4.178, 8.351], [-12.678, 4.178, 8.351], [-6.155, 1.641, 8.861], [-14.236, 1.641, 8.861], [-6.369, 3.68, 8.8], [-14.45, 3.68, 8.8], [-1.721, 3.531, 9.482], [-9.802, 3.531, 9.482], [-1.756, 1.491, 9.534], [-9.837, 1.491, 9.534], [-3.392, 0.911, 9.764], [-11.473, 0.911, 9.764], [-3.394, 4.293, 9.971], [-11.474, 4.293, 9.971], [-7.113, 0.866, 10.343], [-15.194, 0.866, 10.343], [-6.919, 4.253, 10.374], [-14.999, 4.253, 10.374], [-0.527, 1.671, 10.778], [-8.608, 1.671, 10.778], [-0.321, 3.424, 10.824], [-8.402, 3.424, 10.824], [-4.084, 1.718, 11.161], [-12.164, 1.718, 11.161], [-4.077, 3.472, 11.372], [-12.158, 3.472, 11.372], [-5.699, 4.071, 11.636], [-13.784, 4.077, 11.644], [-5.723, 0.955, 11.813], [-13.815, 0.971, 11.783], [-1.092, 1.066, 12.332], [-9.181, 1.08, 12.33], [-1.24, 4.181, 12.366], [-9.347, 4.157, 12.346], [-2.882, 1.621, 12.785], [-10.976, 1.591, 12.829], [-3.033, 3.654, 12.786], [-11.168, 3.634, 12.818], [-6.486, 3.522, 13.301], [-14.594, 3.547, 13.298], [-6.502, 1.496, 13.481], [-14.623, 1.563, 13.422], [-0.076, 0.946, 13.759], [-8.126, 0.866, 13.727], [0.013, 4.347, 14.064], [-8.146, 4.246, 13.895], [-3.787, 0.884, 14.301], [-11.947, 0.821, 14.37], [-3.566, 4.265, 14.349], [-11.655, 4.214, 14.404], [-5.271, 1.703, 14.747], [-13.46, 1.638, 14.728], [-5.069, 3.46, 14.767], [-13.125, 3.38, 14.943], [-0.759, 1.781, 15.154], [-8.8, 1.65, 15.164], [-0.724, 3.527, 15.48], [-8.778, 3.423, 15.345], [-2.345, 4.164, 15.595], [-10.387, 4.049, 15.581], [-2.424, 0.999, 15.754], [-10.44, 0.838, 15.884], [-5.859, 1.131, 16.288], [-14.096, 1.192, 16.296], [-5.77, 4.486, 16.194], [-14.188, 4.482, 16.134], [-6.527, 2.585, 16.986], [-12.846, 2.59, 16.799], [-7.624, 3.935, 16.566], [-15.907, 4.041, 16.869], [-7.774, 0.646, 16.486], [-15.951, 0.894, 16.538], [-17.084, 3.838, 18.511], [-14.667, 3.838, 18.514], [-12.313, 3.902, 18.73], [-9.99, 3.897, 18.644], [-7.595, 3.976, 18.526], [-5.096, 3.819, 18.72], [-19.183, 5.022, 18.274], [-17.124, 6.44, 18.715], [-14.555, 6.48, 18.467], [-12.215, 6.43, 18.755], [-9.912, 6.458, 18.705], [-7.597, 6.477, 18.838], [-5.151, 6.313, 18.352], [-19.212, 7.653, 18.299], [-18.045, 5.122, 20.386], [-15.748, 5.172, 20.271], [-13.46, 5.164, 20.343], [-11.101, 5.154, 20.384], [-8.791, 5.135, 20.352], [-6.451, 5.141, 20.329], [-4.168, 5.223, 20.354], [-18.048, 2.654, 20.377], [-15.748, 2.551, 20.282], [-13.454, 2.596, 20.321], [-11.107, 2.604, 20.365], [-8.79, 2.657, 20.342], [-6.458, 2.64, 20.325], [-4.176, 2.513, 20.379], [-16.881, 3.88, 22.109], [-14.573, 3.88, 22.109], [-12.264, 3.88, 22.109], [-9.955, 3.88, 22.109], [-7.646, 3.88, 22.109], [-5.338, 3.88, 22.109], [-19.19, 3.88, 22.109], [-16.881, 6.451, 22.109], [-14.573, 6.451, 22.109], [-12.264, 6.451, 22.109], [-9.955, 6.451, 22.109], [-7.646, 6.451, 22.109], [-5.338, 6.451, 22.109], [-19.19, 6.451, 22.109], [-18.036, 5.165, 23.842], [-15.727, 5.165, 23.842], [-13.418, 5.165, 23.842], [-11.11, 5.165, 23.842], [-8.801, 5.165, 23.842], [-6.492, 5.165, 23.842], [-4.183, 5.165, 23.842], [-18.036, 2.594, 23.842], [-15.727, 2.594, 23.842], [-13.418, 2.594, 23.842], [-11.11, 2.594, 23.842], [-8.801, 2.594, 23.842], [-6.492, 2.594, 23.842], [-4.183, 2.594, 23.842]]}, "run_times": ["search of a film's placings with PET-MAD (152 atoms): 307 s on 16 vCPUs (AMD EPYC).", "r²SCAN+rVV10 relaxation of a slab (152 atoms): 738 s on 60 vCPUs (AMD EPYC).", "r²SCAN+rVV10 relaxation of a slab, 4 runs (56 to 96 atoms): 101 to 923 s each on 16 vCPUs (AMD EPYC, Intel Xeon).", "r²SCAN+rVV10 levels of a slab (152 atoms): 172 s on 60 vCPUs (Intel Xeon)."]}